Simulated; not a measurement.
{"formula": "Ca(OH)Cl", "space_group": "P6_3mc", "property": "band gap under pressure", "method": {"name": "r²SCAN, from cells of slightly less and more volume with the shape and atoms relaxed, at 0 K", "program": "dft", "known_error": "In our tests of r²SCAN on nine mostly stiff crystals without moments, the gap's dE/d ln V was on average 1.0 eV from the measured one and its dE/dP 7 meV per GPa, though a soft crystal's error per GPa can be many times that."}, "notes": ["The remaining notes are on the crystal's structure and ground state.", "The gap in r²SCAN is typically 20 to 30% too narrow, by our tests."], "structure": {"cell": {"a": 3.866, "c": 9.81}, "sites": [["Ca", "2b", "1/3", "2/3", 0], ["O", "2a", 0, 0, 0.0667], ["H", "2a", 0, 0, 0.1652], ["Cl", "2b", "1/3", "2/3", 0.3164]], "relaxed_in": "r²SCAN", "starting_structure": "a calculated one from the Materials Project"}, "values": {"gap_slope_with_pressure_meV_per_GPa": 109, "gap_slope_with_log_volume_eV": -4.86, "least_direct_gap_slope_with_log_volume_eV": -4.86, "hydrostatic_bulk_modulus_GPa": 44.6}, "ground_state": {"method": "r²SCAN", "program": "dft", "energy_above_hull_meV_per_atom": 0, "band_gap_eV": 6.12, "magnetic_order": "none"}, "notes_on_the_results": {"notes": ["With 2% less and more volume (steps of 0.02 in ln V), and the shape and atoms relaxed, the pressure changes by +0.95 and −0.84 GPa, which is a bulk modulus of 44.6 GPa. Each 1% of volume changes a by 0.23% and c by 0.55%.", "The r²SCAN gap changes by +98 meV when squeezed and by −96 meV when stretched, so dE/d ln V is −4.86 eV and dE/dP is 109.0 meV per GPa.", "The gap stays direct, so the least direct gap has nearly the same slope."]}, "run_times": {"this_property": ["r²SCAN relaxation in a fixed cell, 7 runs (8 atoms, 400 k-points): from 8 s (1 step) to 23 s (5 steps) on 4 vCPUs (AMD EPYC), summing to 1.8 min.", "r²SCAN single point with band energies, 3 runs (8 atoms, 108 k-points, bands at 38 k-points): 7 to 8 s each on 4 vCPUs (AMD EPYC), summing to 22 s.", "Together these used 8.7 vCPU-minutes."]}}